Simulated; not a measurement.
{"formula": "BiInS3", "space_group": "Ama2", "property": "Bader charges", "method": {"name": "r²SCAN+rVV10, with Bader's analysis of the density", "program": "our DFT code", "known_error": "In our tests on over 100 crystals, our DFT code's and VASP's mean charges of an element differed by 0.01 e in the median, and by about 0.3 e at most, in perchlorates, where our DFT code's match a calculation with all the electrons."}, "notes": ["Sites are numbered by element in the order of the structure's list, and are given only where an element's atoms differ by 0.05 e or more.", "A Bader charge is not an oxidation state: in a salt it's usually smaller, and in an alloy it also counts how the atoms share the space.", "Our own script averages the atoms' charges, and gives any maximum of the density on a bond between two like atoms of a non-metal or metalloid to those atoms.", "The values leave out spin–orbit coupling."], "caution": "The crystal's structure or ground state is in some doubt; see the notes after the results.", "structure": {"cell": {"a": 3.812, "b": 19.267, "c": 6.848}, "sites": [["Bi", "4b", 0.25, 0.1553, 0], ["In", "4b", 0.25, 0.3554, 0.0147], ["S", "4b", 0.25, 0.0829, 0.3372], ["S", "4b", 0.25, 0.2345, 0.6322], ["S", "4b", 0.25, 0.4224, 0.3378]], "relaxed_in": "r²SCAN+rVV10", "starting_structure": "a calculated one from the Alexandria database"}, "values": {"mean_charges_e": {"Bi": 1.33, "In": 1.36, "S": -0.9}, "charges_of_unlike_sites_e": {"S1": -0.85, "S2": -1.03, "S3": -0.81}, "mean_basin_volumes_Å3": {"Bi": 21.6, "In": 16.7, "S": 29.1}}, "ground_state": {"method": "r²SCAN+rVV10", "program": "our DFT code", "energy_above_hull_meV_per_atom": 69, "magnetic_order": "none"}, "notes_on_the_results": {"notes": ["The remaining notes are on the crystal's structure and ground state.", "The crystal lies 69 meV per atom above another structure of this formula, one built by analogy with a form of InSbS₃, in space group Pnma.", "Spin–orbit coupling narrows the gap in r²SCAN+rVV10 little, if at all. In our tests on such compounds of Pb, Bi or Po, that gap was typically 20 to 30% narrower than HSE06's, which may itself be too wide."]}, "run_times": {"this_property": ["Our DFT code, r²SCAN+rVV10 single point with Bader charges (10 atoms, 144 k-points): 30 s on 4 vCPUs (AMD EPYC)."]}}